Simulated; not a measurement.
{"formula": "Ac2Be2SiO7", "space_group": "P-42_1m", "property": "refractive index and optical absorption", "method": {"name": "r²SCAN by independent particles, moved to HSE06's gap, without excitons, local fields, phonons or spin–orbit coupling", "program": "dft", "known_error": "In our tests on 54 crystals with direct gaps over 1.2 eV, it missed the refractive index measured below the gap by 3% on average, while Abbe numbers were about a quarter too high, and absorption near the edge was often only half the measured."}, "notes": ["The remaining notes are on the crystal's structure and ground state.", "The gap in r²SCAN is typically 20 to 30% too narrow, by our tests."], "caution": "Some of these results are doubtful; see the notes after them.", "values": {"refractive_index_at_long_wavelengths": 1.81, "electronic_permittivity": 3.28, "refractive_index_at_589_nm": 1.83, "refractive_index_at_589_nm_by_polarisation": {"across c": 1.84, "along c": 1.82}, "birefringence_at_long_wavelengths": 0.021, "birefringence_at_589_nm": 0.022, "abbe_number": 64, "onset_of_direct_absorption_at_1_per_μm_eV": 6.37, "onset_above_band_gap_eV": 0.51, "onset_of_direct_absorption_at_10_per_μm_eV": 7.51, "direct_absorption_at_589_nm_per_μm": 0, "efficiency_of_an_ideal_solar_cell_0.5_μm_thick_by_direct_absorption_percent": 0.0}, "structure": {"cell": {"a": 7.737, "c": 5.056}, "sites": [["Be", "4e", 0.1312, 0.6312, 0.0283], ["Ac", "4e", 0.3364, 0.8364, 0.4942], ["Si", "2a", 0, 0, 0], ["O", "2c", 0, 0.5, 0.1564], ["O", "4e", 0.1396, 0.6396, 0.7191], ["O", "8f", 0.0715, 0.8354, 0.1771]], "relaxed_in": "r²SCAN", "starting_structure": "a guess, made by putting other elements into another crystal's structure, and relaxing or resizing it with learned potentials"}, "ground_state": {"method": "r²SCAN", "program": "dft", "energy_above_hull_meV_per_atom": 28, "magnetic_order": "none"}, "notes_on_the_results": {"notes": ["Every transition is moved up by 0.96 eV, which makes the least direct gap 5.85 eV, as in HSE06. That is also its band gap.", "The transition across r²SCAN's least direct gap, at Γ, is forbidden or nearly so: its Kane energy 2|p|²/m is under 0.01 eV. The first transition at that point whose mean Kane energy is 1 eV or more lies 0.48 eV higher.", "Direct absorption that is under 1 per μm, but can still matter in a thick piece, begins at the least direct gap of 5.85 eV.", "Some polarisation reaches 1 per μm at 6.35 eV, and at 6.80 eV all of them do, a spread of 0.45 eV. By axis, it is first reached at 6.35 eV across c and 6.80 eV along c.", "Up to 13 eV, the mean ε₂, smoothed by 0.1 eV, has a peak of 4.8 at 10.1 eV.", "Spin–orbit coupling, which is left out, narrows the least direct gap by 0.09 eV, and may move the onsets by as much.", "The onsets share the error of HSE06's gap. In our tests on crystals other than halides to which it gave 4 to 6 eV, HSE06 missed 14 measured band gaps by 0.4 eV on average, nearly always too narrow, and 28 edges of absorption by as much, either way."]}, "run_times": {"this_property": ["HSE06 single point with band energies (24 atoms, 16 k-points, bands at 1 k-point): 27 s on 16 vCPUs (Intel Xeon).", "r²SCAN single point with independent-particle optics, 2 runs (24 atoms, 54 k-points): 82 s (1 k-point for the optics, 92 empty bands) and 17 min (116 empty bands, k·p interpolation between the k-points) on 4 vCPUs (Intel Xeon).", "Together these used 80 vCPU-minutes."]}}